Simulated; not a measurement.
{"formula": "RbSi3As3", "space_group": "Pbam", "property": "spin–orbit splittings at the band edges", "method": {"name": "r²SCAN with spin–orbit coupling", "program": "dft", "known_error": "In our tests on 11 semiconductors with no atom heavier than tellurium, r²SCAN's split-off energies were typically 5% under the measured ones (in Carrier and Wei, arXiv:cond-mat/0403409), while its gaps are usually too narrow, and its spin splittings have had only one test against measurement (Sakano et al., arXiv:1205.3005)."}, "notes": ["The bands, and so the gap, were made self-consistent with spin–orbit coupling, with no atom moved.", "The crystal has an inversion, which with time reversal keeps every level twofold, so no band's spins are split.", "Coordinates of k are in the reciprocal axes of the conventional cell.", "The remaining notes are on the crystal's structure and ground state.", "The gap in r²SCAN+rVV10 is typically 20 to 30% too narrow, by our tests."], "structure": {"cell": {"a": 10.028, "b": 19.713, "c": 3.683}, "sites": [["Rb", "4g", 0.2048, 0.1939, 0], ["Si", "4g", 0.1123, 0.9854, 0], ["Si", "4g", 0.1738, 0.871, 0], ["Si", "4h", 0.0921, 0.4642, 0.5], ["As", "4g", 0.0859, 0.3877, 0], ["As", "4h", 0.0991, 0.8092, 0.5], ["As", "4h", 0.219, 0.0391, 0.5]], "relaxed_in": "r²SCAN+rVV10", "starting_structure": "a guess, made by putting other elements into another crystal's structure, and relaxing or resizing it with learned potentials"}, "values": {"r²SCAN_gap_without_the_coupling_eV": 1.61, "r²SCAN_gap_with_the_coupling_eV": 1.61, "valence_top_at": "near k = (0.42, 0.21, 0.07)", "conduction_bottom_at": "near k = (0.17, 0, 0)", "valence_spin_splitting_meV": 0, "valence_spin_splitting_coefficient_α_eV_Å": 0, "conduction_spin_splitting_meV": 0, "conduction_spin_splitting_coefficient_α_eV_Å": 0}, "ground_state": {"method": "r²SCAN+rVV10", "program": "dft", "energy_above_hull_meV_per_atom": 0, "magnetic_order": "none"}, "notes_on_the_results": {"notes": ["Without the coupling, neither edge is a threefold level that lies clear of the other bands, so no split-off energy is given."]}, "run_times": {"this_property": ["r²SCAN single point (28 atoms, 12 k-points): 25 s on 4 vCPUs (Intel Xeon).", "r²SCAN single point (28 atoms, 72 k-points): 30 s on 16 vCPUs (Intel Xeon).", "r²SCAN single point with band energies, 3 runs (28 atoms, 12 k-points): from 25 s (bands at 43 k-points) to 25 s (bands at 15 k-points) on 16 vCPUs (Intel Xeon), summing to 75 s.", "r²SCAN+SOC single point with band energies (28 atoms, 12 k-points, with a search for the band edges over many further k-points): 52 s on 16 vCPUs (Intel Xeon).", "Together these used 44 vCPU-minutes."]}}